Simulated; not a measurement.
{"subject": "Diffusion of one Au adatom on Pt(111) under 3% of biaxial tension", "series": ["Adatoms on Pt(111) under 3% of biaxial tension, in which the adatom changes", "Au adatoms on Pt(111), under strain, in which the biaxial strain changes"], "substrate": "The cell has Pt₆₄ and one adatom, in 11.42 × 11.42 Å at 60°, and is 22.3 Å high. It was cut from the fcc crystal (a = 3.918 Å in PBEsol), with close-packed rows along x, and its lowest 32 atoms are held. The clean slab was relaxed in each semilocal method, also from one random shake, which found nothing lower by over 0.02 eV. No other reconstruction was tried, whatever the real face does.", "method": {"PBEsol": "Plane-wave PAW in the DFT code, with a cutoff of 420 eV (the middle of a smooth one), 3 × 3 k-points centred on Γ, Gaussian smearing of 0.15 eV extrapolated to zero, and a dipole correction. Sites and saddles were run without spin, unless a test of each found a lower magnetic state. Each site and saddle is converged to 0.03 eV/Å on DFT's own forces, and each saddle's DFT curvature along its path is negative or nearly zero, unless a doubt says otherwise. Forces had an SCF tolerance of 1e-6 eV an atom, which is looser than the default. Each energy had the default, and the program's search for lower electronic states. In a magnetic slab that search keeps the order of the slab's moments.", "r²SCAN+rVV10": "Converged in the same way at its own lattice constant (+0.2%), with a cutoff of 570 eV. Its points began at PBEsol's, and it had no search of its own for other sites or paths.", "RPBE": "Converged in the same way at its own lattice constant (+1.9%), with a cutoff of 420 eV. Its points began at PBEsol's, and it had no search of its own for other sites or paths.", "search": "The learned potential PET-MAD-S v1.6.0 and then PET-OMAD-S v1.0.0, corrected to this case's 12 PBEsol points, proposed the structures. From 6 unlike places it found 2 sites and traced 2 paths between sites, and 4 exchanges with one surface atom, of which DFT followed the lowest if it came within about 0.6 eV of the hops. Every energy here is DFT's, but which sites a saddle joins, and the stability of each point in other directions, rest on that corrected potential. An exchange that DFT didn't follow can still end far below the adatom's lowest site.", "left_out": "The energies have no zero-point or thermal part, and no spin–orbit coupling. The cell is neutral, and the surface has no defects but those named."}, "known_errors": ["No measurement on a strained, capped, alloyed or partly covered metal was compared. Against 87 measured barriers on flat faces, mostly of metals, r²SCAN+rVV10's median error is 26% (0.08 eV), more often too high than too low, which misses our mark of 20%. Between cases that share an adatom or a substrate and differ by over 0.1 eV, it has the right order in 169 of 186 pairs, with a mean error of 47% of the mean difference. The measurements have errors too, and those of different laboratories sometimes differ severalfold. On the 67 that all three have, the median errors are 25% in r²SCAN+rVV10, 26% in PBEsol and 19% in RPBE.", "Against 26 measured adsorption energies of metal atoms, nearly all on metals, r²SCAN+rVV10's median error is 26% (0.53 eV; always guessing the measured median gives 15%), and it binds too strongly in 21. That misses our mark of 10%.", "A harder search from other starts, begun on another potential, was made for 24 random cases of this sort. It changed none of 31 barriers by over 0.03 eV, and 2 more had a value in only one of the searches. Rearranged structures are only met by chance, and it met one over 0.1 eV below the usual search's lowest in 1 of those cases. In one its lowest site was 1.6 eV (20%) higher.", "In 15 random cases on flat metals, two more layers with a finer k-mesh and more vacuum changed barriers by a mean of 0.01 eV (2% of their mean size) and at most 0.03 eV, and adsorption energies by a mean of 0.04 eV (1% or less of their mean size) and at most 0.14 eV. In 1 case the larger cell gave no barrier. In one more the two cells' lowest sites were unlike structures, 2.8 eV apart.", "In 11 random cases on flat metals, a wider cell changed barriers by a mean of 0.01 eV (3% of their mean size) and at most 0.07 eV, and adsorption energies by a mean of 0.04 eV (1% of their mean size) and at most 0.11 eV. In one more the two cells' lowest sites were unlike structures, 1.1 eV apart."], "meanings": "An adsorption energy is from the clean slab and the free atom, and is negative where the atom binds. A barrier for hopping is the highest saddle on the lowest route that was found from the adatom's lowest site to a copy of it, less that site's energy. A structure counts as rearranged, and not as a site, if an atom of the slab has left its place, or if the adatom lies over 2 Å below where it would touch the slab from above (by covalent radii).", "doubts": ["Some of these results are doubtful; see the notes after them."], "energies_eV": {"barrier for hopping, in the easiest direction": {"PBEsol": 0.265, "r²SCAN+rVV10": 0.27, "RPBE": 0.221}, "adsorption energy": {"PBEsol": -3.479, "r²SCAN+rVV10": -3.582, "RPBE": -2.538}}, "agreement_between_methods": ["The barrier for hopping spans 0.049 eV among these 3 methods, or 19% of their mean size.", "The adsorption energy spans 1.044 eV among these 3 methods, or 33% of their mean size.", "They agree on the sign of each energy that more than one of them gives."], "rates_per_second": {"about": "At 25, 100, 250 and 400 °C, for crossing one copy of that saddle from the site that its barrier counts from, by transition-state theory with no tunnelling or recrossing. Every method takes PBEsol's prefactors, which treat the adatom alone, on a held slab, as a quantum harmonic oscillator. The prefactors haven't been checked against measurements, and an error of 0.1 eV in a barrier changes a rate 49-fold at 25 °C and 5.6-fold at 400 °C.", "hopping, in the easiest direction": {"prefactor": "1.7e12, 1.7e12, 1.7e12, 1.7e12 (from vibrations of 2.1, 2.1 and 3.6 THz at the site, and 2.6 and 3.6 THz across the saddle)", "PBEsol": "5.6e7, 4.5e8, 4.7e9, 1.8e10", "r²SCAN+rVV10": "4.6e7, 3.8e8, 4.2e9, 1.6e10", "RPBE": "3.1e8, 1.8e9, 1.3e10, 3.7e10", "fastest_over_slowest": "6.7, 4.6, 3, 2.3"}}, "routes_in_PBEsol": {"barrier for hopping, in the easiest direction": "Routes of this height span the whole plane. On the corrected potential one of them has 2 moves, of 1.7 and 1.6 Å, and advances by (-1.4, -2.5) Å."}, "sites_and_saddles_in_PBEsol": {"lowest site": {"place": "an fcc hollow (above no atom of the second layer)", "nearest_neighbours_A": "3 Pt at 2.63", "height_over_the_clean_slab's_outermost_atom_A": 1.92, "most_displaced_atom_of_the_slab": "Pt, by 0.16 Å", "adatom's_Bader_charge_e": -0.02, "adatom's_Hirshfeld_moment_muB": 0.0, "change_in_the_work_function_eV": -0.33, "atoms_around_the_adatom_A": "Au 0.00 0.00 0.00; Pt 0.00 1.81 -1.91; Pt 1.57 -0.90 -1.91; Pt -1.57 -0.90 -1.91; Pt -2.87 1.66 -1.92; Pt 2.87 1.66 -1.92; Pt 0.00 -3.32 -1.92"}, "saddle of the hop": {"energy_over_the_lowest_site_eV": 0.265, "place": "a bridge", "nearest_neighbours_A": "2 Pt at 2.58, 1 Pt at 3.02", "height_over_the_clean_slab's_outermost_atom_A": 1.99, "most_displaced_atom_of_the_slab": "Pt, by 0.19 Å", "adatom's_Bader_charge_e": -0.01, "adatom's_Hirshfeld_moment_muB": 0.0, "change_in_the_work_function_eV": -0.32, "adatom's_rough_share_of_the_motion_along_the_path": 0.95, "atoms_around_the_adatom_A": "Au 0.00 0.00 0.00; Pt -1.62 0.13 -2.01; Pt 1.62 0.13 -2.01; Pt 0.00 -2.32 -1.94; Pt 0.00 2.60 -1.97; Pt 0.00 -0.66 -4.12"}, "other site 1": {"energy_over_the_lowest_site_eV": 0.179, "place": "an hcp hollow (above an atom of the second layer)", "nearest_neighbours_A": "2 Pt at 2.65, 1 Pt at 2.66", "height_over_the_clean_slab's_outermost_atom_A": 2.0, "most_displaced_atom_of_the_slab": "Pt, by 0.12 Å", "adatom's_Bader_charge_e": -0.01, "adatom's_Hirshfeld_moment_muB": 0.0, "change_in_the_work_function_eV": -0.32, "atoms_around_the_adatom_A": "Au 0.00 0.00 0.00; Pt 1.53 0.88 -1.98; Pt 0.00 -1.76 -1.98; Pt -1.53 0.88 -1.98; Pt 2.87 -1.66 -2.00; Pt 0.00 3.32 -2.00; Pt -2.88 -1.66 -2.00; Pt 0.00 0.00 -4.12"}}, "clean_surface": {"work_function_eV": {"PBEsol": 5.74, "r²SCAN+rVV10": 5.69, "RPBE": 5.46}, "top_layer's_d_band_centre_from_the_Fermi_level_eV": {"PBEsol": {"Pt": -2.2}}, "largest_Hirshfeld_moment_of_an_atom_muB": {"PBEsol": 0.0, "r²SCAN+rVV10": 0.39, "RPBE": 0.0}}, "free_atom": {"moment_muB": {"PBEsol": 1.0, "r²SCAN+rVV10": 1.0, "RPBE": 1.0}}, "notes_on_the_results": {"doubts": ["For the clean slab, the program warned in RPBE that it couldn't rule out a lower magnetic state.", "The clean slab is magnetic in r²SCAN+rVV10 (up to 0.39 μB on an atom), but not in PBEsol and RPBE. That magnetism may be an error of the functional, which its values then carry."]}, "run_times": ["r²SCAN+rVV10 relaxation of a bulk metal in the DFT code (1 atoms): 10 s on 8 vCPUs (AMD EPYC).", "r²SCAN+rVV10 relaxation of a clean slab (64 atoms): 1,389 s on 16 vCPUs (AMD EPYC).", "PBEsol relaxation of a bulk metal in the DFT code (1 atoms): 7 s on 8 vCPUs (AMD EPYC).", "PBEsol relaxation of a clean slab, 2 runs (64 atoms): 61 to 450 s each on 16 vCPUs (AMD EPYC 9755).", "search for sites and paths on the learned potential PET-MAD-S v1.6.0 (65 atoms): 179 s on 8 vCPUs (AMD EPYC).", "PBEsol single points that steer the search in the DFT code, 2 runs (65 atoms): 9 to 22 s each on one H100.", "search for sites and paths on the learned potential PET-OMAD-S v1.0.0, corrected to the DFT points so far, 2 runs (65 atoms): 80 to 130 s each on 8 vCPUs (Intel Xeon).", "PBEsol points that settle a minimum, and its search for lower states, in the DFT code, 2 runs (65 atoms): 28 to 32 s each on one H100.", "PBEsol points that settle a saddle, and its search for lower states, in the DFT code (65 atoms): 36 s on one H100.", "PBEsol single point of a clean slab, with the search for lower states, in the DFT code (64 atoms): 286 s on 16 vCPUs (AMD EPYC).", "PBEsol states of a free atom in the DFT code (1 atoms): 10 s on 8 vCPUs (AMD EPYC).", "PBEsol single points for the adatom's vibrations in the DFT code, 2 runs (65 atoms): 18 to 44 s each on one H100.", "r²SCAN+rVV10 single point of a clean slab, with the search for lower states, in the DFT code (64 atoms): 1,028 s on 16 vCPUs (AMD EPYC 9755).", "r²SCAN+rVV10 states of a free atom in the DFT code (1 atoms): 41 s on 8 vCPUs (AMD EPYC).", "r²SCAN+rVV10 points that settle a minimum, and its search for lower states, in the DFT code, 2 runs (65 atoms): 40 to 42 s each on one H100.", "r²SCAN+rVV10 points that settle a saddle, and its search for lower states, in the DFT code (65 atoms): 61 s on one H100.", "RPBE relaxation of a bulk metal in the DFT code (1 atoms): 8 s on 8 vCPUs (AMD EPYC).", "RPBE relaxation of a clean slab, 2 runs (64 atoms): 93 to 1,305 s each on 16 vCPUs (AMD EPYC 9755, Intel Xeon).", "RPBE single point of a clean slab, with the search for lower states, in the DFT code (64 atoms): 1,497 s on 16 vCPUs (Intel Xeon 6975P-C).", "RPBE states of a free atom in the DFT code (1 atoms): 9 s on 8 vCPUs (AMD EPYC).", "RPBE points that settle a minimum, and its search for lower states, in the DFT code, 2 runs (65 atoms): 27 to 29 s each on one H100.", "RPBE points that settle a saddle, and its search for lower states, in the DFT code (65 atoms): 32 s on one H100."]}